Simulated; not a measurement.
{"formula": "NaSr2MnH6", "space_group": "Fm-3m", "property": "orbital make-up of the electronic states", "method": {"name": "r²SCAN, with Löwdin's projections of the states", "program": "our DFT code", "known_error": "In our tests on 61 crystals, our DFT code and VASP agreed within 0.05 eV on a centre and 1 point on a share nine times in ten, but another choice of orbitals often changes a share by 10 to 60% of itself, and typically moves a centre by 0.1 eV, or by 0.3 for an early metal's d and 0.7 for a metal's p."}, "notes": ["Our DFT code projects the states on free atoms' orbitals, made orthogonal by Löwdin's method, and our own script averages over energy, so counts and shares are approximate.", "A shell's centre is the mean energy of the middle 80% of its filled states, over all its element's atoms, and its marks are the means around their 10% and 90% points. Its count includes its share of the bonds, so a formally empty shell has one too.", "Energies are from the valence-band top, and states are counted down to −12 eV. A shell may have gaps between its marks, so its centre is a mean and needn't be a level. Weight in a distant band can pull a mark far out, and the centre too.", "The shares of the highest filled and the lowest empty state are means over any states that are degenerate with them. Those within 0.3 eV can differ, since a flatter band nearby can outweigh that state.", "The rest of the states lies in shells that aren't named, such as most elements' outer s, or in no orbital, as between the atoms. Most metals' empty p shells aren't projected on, so their neighbours' counts and shares take in part of that weight.", "The empty d shell of Sr is projected on for the shares, and not for the counts.", "The d shell of Sr is wide enough to take in part of the neighbours' states, so its weight in the filled states can be too high.", "The remaining notes are on the crystal's structure and ground state.", "The gap in r²SCAN is typically 20 to 30% too narrow, by our tests."], "values": {"filled_shells": {"Mn 3d": {"electrons_per_atom": 6.4, "centre_eV": -0.49, "lower_mark_eV": -3.9, "upper_mark_eV": 0.0}, "H 1s": {"electrons_per_atom": 1.5, "centre_eV": -4.29, "lower_mark_eV": -6.2, "upper_mark_eV": -3.6}}, "shares_within_0.3_eV_of_the_valence_band_top_percent": {"Mn 3d": 87, "Sr 4d": 8, "H 1s": 1, "the rest": 4}, "shares_within_0.3_eV_of_the_conduction_band_bottom_percent": {"Mn 3d": 57, "Sr 4d": 31, "H 1s": 1, "the rest": 10}, "shares_of_the_highest_filled_state_percent": {"Mn 3d": 90, "Sr 4d": 8, "the rest": 2}, "shares_of_the_lowest_empty_state_percent": {"Mn 3d": 66, "Sr 4d": 19, "H 1s": 1, "the rest": 14}}, "structure": {"cell": {"a": 7.677}, "sites": [["Na", "4a", 0, 0, 0], ["Sr", "8c", 0.25, 0.25, 0.25], ["Mn", "4b", 0.5, 0.5, 0.5], ["H", "24e", 0.2781, 0, 0]], "relaxed_in": "r²SCAN", "starting_structure": "a calculated one from the Open Quantum Materials Database"}, "ground_state": {"method": "r²SCAN", "program": "our DFT code", "energy_above_hull_meV_per_atom": 60, "magnetic_order": "none"}, "run_times": {"this_property": ["Our DFT code, r²SCAN single point with density of states, 2 runs (10 atoms, 6×6×6 k-mesh, 13×13×13 k-mesh for the density of states): 19 s each on 4 vCPUs (Intel Xeon).", "Of these, the runs added for the analysis of the shells (methods run: r²SCAN) used 76 vCPU-seconds.", "Of these, the runs added for the analysis of the band edges (methods run: r²SCAN) used 76 vCPU-seconds.", "A calculation may also rest on runs that weren't added for it."]}}